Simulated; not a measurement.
{"formula": "TiRhIn", "space_group": "P-62m", "property": "Bader charges", "method": {"name": "r²SCAN, with Bader's analysis of the density", "program": "our DFT code", "known_error": "In our tests on over 100 crystals, our DFT code's and VASP's mean charges of an element differed by 0.01 e in the median, and by about 0.3 e at most, in perchlorates, where our DFT code's match a calculation with all the electrons."}, "notes": ["Sites are numbered by element in the order of the structure's list, and are given only where an element's atoms differ by 0.05 e or more.", "A Bader charge is not an oxidation state: in a salt it's usually smaller, and in an alloy it also counts how the atoms share the space.", "Our own script averages the atoms' charges, and gives any maximum of the density on a bond between two like atoms of a non-metal or metalloid to those atoms.", "Electrons between the atoms, as in an electride, count as an atom's unless the density has a maximum there."], "caution": "The crystal's structure or ground state is in some doubt; see the notes after the results.", "values": {"mean_charges_e": {"Ti": 1.36, "Rh": -1.36, "In": 0.0}, "charges_of_unlike_sites_e": {"Rh1": -1.15, "Rh2": -1.46}, "mean_basin_volumes_Å3": {"Ti": 11.1, "Rh": 21.1, "In": 18.4}}, "structure": {"cell": {"a": 7.583, "c": 3.049}, "sites": [["Ti", "3f", 0.3808, 0, 0], ["Rh", "1a", 0, 0, 0], ["Rh", "2d", "1/3", "2/3", 0.5], ["In", "3g", 0.7102, 0, 0.5]], "relaxed_in": "r²SCAN", "starting_structure": "a calculated one from the Alexandria database"}, "ground_state": {"method": "r²SCAN", "program": "our DFT code", "energy_above_hull_meV_per_atom": 83, "magnetic_order": "ferromagnetic", "kind_of_order_is_decided_in_this_method": false}, "notes_on_the_results": {"notes": ["The remaining notes are on the crystal's structure and ground state.", "The magnetic order is undecided, since the lowest states are too close to rank with confidence. DFT often gives a metal weak moments that the real one lacks, so this one's may not be real.", "In its magnetic order, a distortion strains the crystal by up to 1.6% and shifts atoms by up to 0.05 Å, which is averaged out in the structure that is given."]}, "run_times": {"this_property": ["Our DFT code, r²SCAN single point with Bader charges (9 atoms, 768 k-points, spin-polarised): 96 s on 16 vCPUs (Intel Xeon)."]}}